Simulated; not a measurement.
{"formula": "PbS", "space_group": "Fm-3m", "property": "dielectric response", "method": {"name": "r²SCAN perturbation theory for the field, and r²SCAN+rVV10 finite displacements for the vibrations, at 0 K", "program": "dft", "known_error": "In our tests of r²SCAN on salts of Pb or Bi, without spin–orbit coupling, the static permittivity was typically 17% from the measured one and up to 68% (12 crystals), and the electronic permittivity was typically 26% too low where it was over 10 (6 crystals)."}, "notes": ["The indices and the reflectance, at normal incidence, hold well below the gap and above the vibrations, and the polarisability is by Clausius and Mossotti's relation.", "The listed frequencies are harmonic, at Γ and transverse, with each degenerate set given once. Stability away from Γ wasn't calculated.", "The remaining notes are on the crystal's structure and ground state.", "The ground state's two gaps alone don't show whether spin–orbit coupling has inverted the bands.", "Without spin–orbit coupling, the gap in r²SCAN+rVV10 of a compound of Pb, Bi or Po can be far wider than the real one, as it is in PbTe and Bi₂Te₃.", "With spin–orbit coupling a gap in r²SCAN+rVV10 is usually too narrow, unless the bands are inverted, so it needn't be nearer the real one than the gap without."], "caution": "Some of these results are doubtful; see the notes after them.", "structure": {"cell": {"a": 5.941}, "sites": [["Pb", "4a", 0, 0, 0], ["S", "4b", 0.5, 0.5, 0.5]], "relaxed_in": "r²SCAN+rVV10", "starting_structure": "a measured one from the Crystallography Open Database"}, "values": {"static_permittivity": 193, "electronic_permittivity": 14.4, "ionic_permittivity": 179, "refractive_index": 3.79, "principal_refractive_indices": [3.789, 3.789, 3.789], "birefringence": 0.0, "reflectance_below_the_gap": 0.339, "electronic_polarisability_Å3_per_formula_unit": 10.2, "static_permittivity_tensor": [[193, 0, 0], [0, 193, 0], [0, 0, 193]], "electronic_permittivity_tensor": [[14.4, 0, 0], [0, 14.4, 0], [0, 0, 14.4]], "born_charges_e": [{"site": "Pb", "mean": 4.47}, {"site": "S", "mean": -4.47}], "infrared_active_frequencies_cm-1": [61], "permittivity_that_each_adds": [179], "other_optical_frequencies_cm-1": [], "highest_polar_longitudinal_frequency_cm-1": 225}, "measured": ["The measured highest zone-centre phonon that isn't an LO mode is 65 cm⁻¹, at 300 K (quoted by Zhang et al., Physical Review B, 2009).", "The measured static permittivity is 175, from measured optical phonon frequencies (quoted by Egerton, thesis, 1968).", "The measured electronic permittivity is 17.2 (quoted by Zhang et al., Physical Review B, 2009).", "A measured frequency includes anharmonicity, which a harmonic one leaves out, and a mode that the measurement doesn't see can lie higher.", "A static permittivity can change greatly with temperature where a phonon is soft.", "Measured: electronic permittivity 17.2 (cubic).", "Measured: electronic permittivity 18.5 (298 K).", "Measured: highest zone-centre phonon 65.04 cm⁻¹ (300 K, zone-centre TO phonon).", "Measured: refractive index 4.1 (rock salt, 300 K).", "Measured: refractive index 3.91 (average index, visible light).", "Measured: static permittivity 169 (rock salt).", "Measured: static permittivity 172 (300 K, low frequency).", "Measured: static permittivity 169 (298 K).", "Measured: zone-centre LO phonon 212 cm⁻¹ (cubic).", "Measured: zone-centre LO phonon 223 cm⁻¹ (cubic).", "Measured: zone-centre LO phonon 212 cm⁻¹ (NaCl type, 300 K)."], "ground_state": {"method": "r²SCAN+rVV10", "program": "dft", "energy_above_hull_meV_per_atom": 0, "magnetic_order": "none"}, "notes_on_the_results": {"notes": ["The ions' part of the static permittivity comes from the vibration at 61 cm⁻¹, whose kinetic energy is 87% S and 13% Pb.", "Spin–orbit coupling more than halves the gap in r²SCAN+rVV10, so these values, which leave it out, may be far off.", "With so narrow a gap the electronic permittivity can be far off.", "The structure's symmetry forbids piezoelectricity."]}, "run_times": {"this_property": ["r²SCAN+rVV10 finite-difference Γ-point phonons with their ground state (2 atoms, 9×9×9 k-mesh): 15 s on 4 vCPUs (Intel Xeon).", "r²SCAN+rVV10 finite-difference Γ-point phonons with their ground state (2 atoms, 14×14×14 k-mesh): 6 s on 16 vCPUs (Intel Xeon).", "r²SCAN DFPT permittivity and Born charges with their ground state (2 atoms, 9×9×9 k-mesh, 12×12×12 k-mesh for the field's response in a reduced basis): 71 s on 4 vCPUs (Intel Xeon).", "Together these used 7.3 vCPU-minutes."]}}